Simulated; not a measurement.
{"material": "amorphous Ti₄₂N₃₆Zr₂₂", "nominal_atomic_percent": {"N": 36.0, "Ti": 42.0, "Zr": 22.0}, "how_its_cells_were_made": "The learned potential PET-MAD-S 1.6 cooled 6 melts of about 100 atoms (starting temperature 3200 to 3800 K) at 220 to 750 K/ps, with its pressure corrected to DFT's, to 45% of their starting temperature, and then to 300 K in a few ps. VASP, in r²SCAN at one k-point, without spin, then relaxed each glass's atoms and volume at 0 K. Springs keep nitrogen atoms from pairing while a cell is hot, so a real melt might lose that nitrogen as gas. So fast a quench leaves more disorder than a real glass has, and the composition may really crystallise or unmix.", "cell": "Number 4 of 4. One cell's values scatter about the glass's.", "atoms_in_the_cell": {"N": 36, "Ti": 42, "Zr": 22}, "structure": {"method": "A learned potential's quench, relaxed in r²SCAN by VASP.", "cubic_cell_side_angstrom": 11.199, "positions_angstrom": {"N": [[5.32, 10.28, 10.13], [6.67, 3.17, 6.31], [7.12, 3.15, 0.96], [5.8, 7.77, 9.85], [8.54, 0.26, 8.21], [10.65, 1.27, 5.31], [9.91, 1.04, 10.66], [2.49, 8.93, 5.8], [2.01, 3.07, 5.56], [1.24, 0.46, 7.09], [3.54, 1.97, 8.1], [3.22, 4.96, 9.08], [8.58, 6.29, 7.5], [7.45, 6.97, 4.7], [11.12, 2.87, 8.73], [7.69, 1.16, 4.56], [6.8, 5.18, 9.82], [2.33, 10.57, 9.85], [5.54, 1.0, 2.58], [4.06, 7.13, 0.97], [0.67, 10.47, 1.04], [5.33, 5.64, 6.72], [5.57, 3.67, 3.53], [11.11, 7.07, 9.64], [5.7, 11.11, 7.66], [7.58, 10.88, 0.15], [1.04, 7.92, 3.43], [1.98, 2.47, 10.67], [9.08, 5.29, 2.7], [3.91, 7.29, 3.62], [0.54, 2.24, 1.73], [4.7, 9.86, 3.74], [4.31, 4.29, 0.7], [0.81, 5.42, 2.19], [10.51, 4.22, 6.15], [10.85, 9.76, 8.78]], "Ti": [[4.93, 8.61, 2.05], [5.25, 2.79, 1.71], [5.71, 9.12, 8.37], [1.69, 1.3, 8.89], [0.62, 7.99, 5.41], [6.83, 7.2, 6.6], [9.14, 2.04, 8.9], [0.37, 2.57, 6.73], [5.51, 1.98, 7.46], [0.47, 5.88, 0.02], [2.91, 1.36, 6.23], [10.58, 0.66, 1.38], [1.62, 6.59, 8.65], [3.25, 5.77, 10.98], [6.8, 9.08, 10.96], [6.84, 0.33, 9.37], [5.88, 2.02, 4.71], [2.85, 8.93, 3.9], [3.87, 6.89, 5.71], [9.22, 10.49, 9.94], [3.57, 3.42, 4.26], [10.61, 6.75, 2.72], [8.19, 1.49, 0.49], [8.32, 9.79, 1.83], [5.52, 0.1, 0.7], [10.2, 7.98, 8.09], [1.5, 4.04, 9.43], [9.45, 0.38, 3.99], [1.17, 10.75, 5.19], [6.71, 3.14, 10.15], [7.67, 6.93, 9.17], [6.56, 10.81, 3.56], [5.8, 8.11, 4.31], [2.24, 6.9, 2.17], [4.09, 0.11, 8.98], [3.79, 0.46, 3.36], [5.95, 6.47, 0.19], [7.66, 6.74, 2.71], [6.18, 4.83, 5.12], [0.27, 9.6, 2.74], [7.11, 4.55, 7.71], [10.64, 4.0, 2.43]], "Zr": [[9.18, 5.78, 5.29], [10.33, 10.97, 7.11], [8.45, 4.85, 0.36], [4.46, 10.2, 5.97], [10.25, 4.95, 8.2], [4.89, 6.23, 8.7], [3.81, 8.75, 10.6], [2.27, 0.58, 0.55], [9.4, 7.57, 11.18], [2.18, 3.76, 1.54], [4.0, 2.98, 10.09], [4.74, 5.56, 2.63], [0.68, 9.14, 10.61], [1.0, 4.88, 4.88], [10.92, 2.9, 10.96], [1.92, 9.6, 7.82], [7.43, 10.87, 6.4], [8.96, 8.81, 4.69], [3.4, 4.11, 7.09], [0.96, 1.93, 3.83], [7.8, 3.57, 2.96], [8.78, 2.75, 5.75]]}}, "density": {"method": "The volume that VASP's r²SCAN gave after the learned potential's quench.", "known_error": "Against 31 measured amorphous metals it was 3% high on average, and its root-mean-square error in a change was 9%.", "g_per_cm3": 5.35}, "resistivity": {"method": "Calculated by the Kubo–Greenwood formula, in r²SCAN without spin, by our plane-wave PAW DFT code, at 500 eV on a shifted 3×3×3 mesh. The formula's delta function is broadened to a half-width of 0.1 eV at 1/e of its height. The conductivity is averaged over the axes. The structure is VASP's relaxed one, with no thermal motion, so the temperature enters only by the Fermi function. Spin–orbit coupling, localisation beyond the cell, and a real sample's impurities, voids and surfaces are left out.", "known_error": "It narrowly missed our bar on 93 measured amorphous metals with under 40% of Mn, Fe and Co. It was about 10% low on average, and the root-mean-square error of the logarithm was 26% (32% among films), against 53% for one constant. By a split made afterwards, the 71 that are based on transition metals give 21% against 28%, with 83% of clearly different pairs in the right order, where our bar is 85%. All ten that measure over 300 µΩ cm came out at 0.4 to 0.7 of that. Only one of the 93 held nitrogen, and none was a boride or phosphide of an early transition metal.", "cautions": ["Some of these results are doubtful; see the notes after them."], "at_300_k_microohm_cm": 266.0, "at_other_broadenings_microohm_cm": {"0.05 eV": 271.0, "0.2 eV": 255.0, "0.4 eV": 236.0}, "notes_on_the_results": {"cautions": ["In this cell, the program found no broadening at which the conductivity is level at 300 K.", "The ten checked alloys that were calculated at over 200 µΩ cm came out at 0.5 to 1.4 of their measured values, and mostly too low."]}}, "density_of_states": {"method": "Our sums over the same levels, in r²SCAN without spin, by our plane-wave PAW DFT code, each broadened by exp(−x²/s²) with s = 0.15 eV, and counting both spins.", "known_error": "It wasn't checked against measurements. A measured Sommerfeld coefficient is larger than the bare one, by the electrons' coupling to vibrations and spins.", "at_the_fermi_level_per_ev_and_atom": 0.59}, "run_times": ["r²SCAN ground state and Kubo–Greenwood sums in our DFT code (100 atoms): 159 s on 16 vCPUs (AMD EPYC)."]}